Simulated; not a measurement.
{"formula": "Li2NiH6", "space_group": "Fm-3m", "property": "band gap", "method": {"name": "HSE06, without phonons or spin–orbit coupling, but for the values that name the coupling", "program": "dft", "known_error": "In our tests on eight compounds of Cr, Fe, Co or Ni without moments, HSE06's gap was always wider than the measured one, by 0.5 to 2.3 eV, about as much as it lay above plain r²SCAN's."}, "notes": ["HSE06's band edges were sought on its k-mesh, at points where the ground state's bands lie at or near their edges, and where its own levels pointed to a narrower gap. So a place that symmetry doesn't fix is usually taken from those bands, and is only rough.", "Coordinates of k are in the reciprocal axes of the conventional cell."], "structure": {"cell": {"a": 6.371}, "sites": [["Li", "8c", 0.25, 0.25, 0.25], ["Ni", "4a", 0, 0, 0], ["H", "24e", 0.2323, 0, 0]], "relaxed_in": "r²SCAN", "starting_structure": "a calculated one from the Alexandria database"}, "values": {"band_gap_eV": 3.27, "gap_type": "indirect", "valence_top_at": "near k = (0.35, 0.35, 0.03)", "conduction_bottom_at": "X", "least_direct_gap_eV": 5.07, "least_direct_gap_at": "X", "band_gap_with_spin_orbit_eV": 3.27}, "ground_state": {"method": "r²SCAN", "program": "dft", "energy_above_hull_meV_per_atom": 8, "band_gap_eV": 2.67, "magnetic_order": "none"}, "notes_on_the_results": {"notes": ["Spin–orbit coupling doesn't change the gap in r²SCAN on this structure, and so is taken not to change HSE06's."]}, "run_times": {"this_property": ["HSE06 single point with band energies (9 atoms, 5×5×5 k-mesh, bands at 3 k-points): 6 s on 16 vCPUs (Intel Xeon).", "r²SCAN+SOC single point with band energies (9 atoms, 5×5×5 k-mesh, with a search for the band edges over many further k-points): 4 s on 16 vCPUs (Intel Xeon).", "Together these used 2.7 vCPU-minutes.", "Of these, the runs added for a study of the band edges with spin–orbit coupling (methods run: r²SCAN+SOC) used 64 vCPU-seconds.", "A calculation may also rest on runs that weren't added for it."]}}